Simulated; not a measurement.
{"formula": "NbMnFeGe", "space_group": "F-43m", "property": "magnetic moments under pressure", "method": {"name": "r²SCAN, from cells of slightly less and more volume with the shape and atoms relaxed, at 0 K", "program": "dft", "known_error": "In our tests of r²SCAN on three strongly magnetic metals, the net moment's fall with pressure was within 12% of the measured one in two of them, but three times too small in YFe₂, and in 29 crystals whose d ln m/d ln V was 1 or more, another meta-GGA found no magnetic order in half, and typically differed by a factor of two in the rest."}, "notes": ["The remaining notes are on the crystal's structure and ground state.", "r²SCAN puts the magnetic metals Cr, Fe and Co too low in energy beside many of their compounds, so one that has been made can seem unstable, most of all where that element is among its competing phases.", "r²SCAN can give a metal moments that are too large, or that the real one lacks, and can choose the wrong order."], "caution": "The crystal's structure or ground state is in some doubt; see the notes after the results.", "structure": {"cell": {"a": 6.023}, "sites": [["Nb", "4a", 0, 0, 0], ["Mn", "4c", 0.25, 0.25, 0.25], ["Fe", "4d", 0.75, 0.75, 0.75], ["Ge", "4b", 0.5, 0.5, 0.5]], "relaxed_in": "r²SCAN", "starting_structure": "a calculated one from the Open Quantum Materials Database"}, "values": {"log_moment_slope_with_log_volume": 1.98, "hydrostatic_bulk_modulus_GPa": 145}, "ground_state": {"method": "r²SCAN", "program": "dft", "energy_above_hull_meV_per_atom": 267, "magnetic_order": "antiferromagnetic"}, "notes_on_the_results": {"notes": ["With 2% less and more volume (steps of 0.02 in ln V), and the shape and atoms relaxed, in the same magnetic order, the pressure changes by +3.02 and −2.79 GPa, which is a bulk modulus of 145 GPa.", "The integral of the spin density's size, which is 1.32 μB per atom, changes by −4.10% when squeezed and by +3.80% when stretched, so d ln m/d ln V is 1.98.", "The remaining notes are on the crystal's structure and ground state.", "In its magnetic order, a distortion strains the crystal by up to 1.4%, which is averaged out in the structure that is given."]}, "run_times": {"this_property": ["r²SCAN relaxation in a fixed cell, 7 runs (8 atoms, 768 k-points, spin-polarised, 1 step): 9 to 26 s each on 16 vCPUs, summing to 2.1 min."]}}